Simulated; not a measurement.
{"material": "amorphous Hf₅₀Zr₃₄Al₁₆ oxynitride with 23% N", "family": "amorphous high-κ oxides", "design": {"base": "Hf", "second": "Al", "second_percent": 16, "third": "Zr", "third_percent": 34, "fourth": null, "fourth_percent": 0, "nitrogen": 23}, "nominal_atomic_percent": {"Al": 5.88, "Hf": 18.37, "N": 14.55, "O": 48.71, "Zr": 12.49}, "method": "The learned potential PET-MAD-S 1.6 cooled 6 melts of about 98 atoms (starting temperature 4200 to 4400 K) at 92 to 290 K/ps, with its pressure corrected to DFT's, to 45% of their starting temperature, and then to 300 K in a few ps. r²SCAN+rVV10 then relaxed each glass's atoms and volume at 0 K. Springs kept the hot anions from pairing. So fast a quench leaves more disorder than a real glass has, and the composition may really crystallise or unmix. VASP then calculated the cells in r²SCAN+rVV10 at one k-point, without spin. A cell counts as relaxed if no force is over 0.15 eV/Å. A learned potential proposes how the ions follow a strain or a field, and directions in which it slides are pinned. That can leave one cell's modulus a fifth too high. The moduli are Voigt's averages, an upper bound. Neighbours are counted within 1.32 times the cation's usual distance to its three nearest anions, and their means are over the cations. The mean bond length averages each kind of bond's median. The formation energy is from the elements' crystals and molecules, whose runs had their own cutoff and k-meshes, with no correction. The electrons' responses are plain r²SCAN's. The spectrum is of independent electrons on a finer mesh, with the empty bands raised by HSE06's shift. Tauc's line is fitted where α is 30,000 to 200,000 per cm, and no gap is given where it ends well below the cells' lowest transitions. The index is at 633 nm, from ε∞ in a finite field, with that spectrum's dispersion.", "check_against_measurements": {"summary": "Against measurements on dense films and bulk glasses of oxides and oxynitrides, this method's mean error, and its root-mean-square error in a change, were: density 1% low and 5% (45 cases); Young's modulus 18% low and 21% (29 cases); index 1% high and 3% (34 cases); dielectric constant κ 3% low and 37% (76 cases); Tauc gap 13% low and 23% (31 cases, and 1 with no value). Over amorphous materials of all sorts, they were 1% high and 2% for 50 bond lengths, and 1% high and 13% for 53 coordination numbers. No formation energy or thermal conductivity was compared.", "properties": {"density": {"bar": "met", "least_change_taken_as_resolved": "12%"}, "Young's modulus": {"bar": "missed, with an error in a change of 21% (23% among films), against a bar of 11% and 64% for predicting no change", "least_change_taken_as_resolved": "26%"}, "refractive index": {"bar": "missed, with an error in a change of 4.1% among films, against a bar of 3.5% and 19% for predicting no change", "least_change_taken_as_resolved": "7%"}, "dielectric constant κ": {"bar": "missed, with an error in a change of 37% (45% among films), against a bar of 15% and 90% for predicting no change", "least_change_taken_as_resolved": "57%"}, "Tauc gap": {"bar": "missed, with an error in a change of 23%, against a bar of 9% and 39% for predicting no change", "least_change_taken_as_resolved": "26%"}, "mean bond length": {"bar": "missed, with an error in a change of 2.7% among films, against a bar of 2% and 22% for predicting no change", "least_change_taken_as_resolved": "4%"}, "mean coordination number": {"bar": "missed, with an error in a change of 13% (15% among films), against a bar of 10% and 69% for predicting no change", "least_change_taken_as_resolved": "17%"}}}, "known_limit": "In the comparison with measurements, five of nine films with much La or Zr had a calculated κ of 1.6 to 1.8 times the measured one, though two of LaLuO₃ had a third too little. So a rise in κ that comes from adding either may not be real.", "density_g_per_cm3": {"mean": 7.466, "standard_error": 0.061, "cells": 6}, "youngs_modulus_gpa": {"mean": 155.563, "standard_error": 6.473, "cells": 6}, "refractive_index": {"mean": 2.249, "standard_error": 0.003, "cells": 4}, "static_dielectric_constant": {"mean": 21.571, "standard_error": 1.016, "cells": 4}, "tauc_gap_ev": {"mean": 3.729, "standard_error": 0.06, "cells": 4}, "mean_coordination": {"mean": 5.898, "standard_error": 0.059, "cells": 6}, "mean_bond_length_angstrom": {"mean": 2.093, "standard_error": 0.003, "cells": 6}, "formation_energy_ev_per_atom": {"mean": -3.14, "standard_error": 0.005, "cells": 6}, "reuss_lower_bound_on_youngs_modulus_gpa": 138.266, "neighbours": {"Al": {"N": {"number": 1.171, "median_distance_angstrom": 1.893}, "O": {"number": 3.371, "median_distance_angstrom": 1.817}}, "Hf": {"N": {"number": 1.602, "median_distance_angstrom": 2.14}, "O": {"number": 4.5, "median_distance_angstrom": 2.114}}, "N": {"Al": {"number": 0.482, "median_distance_angstrom": 1.893}, "Hf": {"number": 2.035, "median_distance_angstrom": 2.14}, "Zr": {"number": 1.329, "median_distance_angstrom": 2.124}}, "O": {"Al": {"number": 0.411, "median_distance_angstrom": 1.817}, "Hf": {"number": 1.693, "median_distance_angstrom": 2.114}, "Zr": {"number": 1.195, "median_distance_angstrom": 2.146}}, "Zr": {"N": {"number": 1.548, "median_distance_angstrom": 2.124}, "O": {"number": 4.699, "median_distance_angstrom": 2.146}}}, "spectrum": {"note": "Near and below the gap it includes the defect states that so fast a quench leaves.", "photon_energy_ev": [2.7, 3.2, 3.7, 4.2, 4.7, 5.2, 5.7, 6.2, 6.7], "epsilon_2": [0.0, 0.0, 0.021, 0.286, 1.156, 2.111, 3.087, 3.967, 4.653]}, "notes_on_the_results": {"remarks": ["1 of the 6 melts showed Bragg peaks at first, and ended amorphous only when cooled again, faster.", "HSE06's highest filled and lowest empty levels at Γ, which may be a defect's, lie 3.74, 3.88, 3.65, 4.11 eV apart in the cells. It puts the six levels on each side of the gap 0.89 eV further apart, on average, than r²SCAN does.", "Tauc's line is fitted to the cells' mean r²SCAN spectrum of independent electrons, raised by that much, where α is 30,000 to 200,000 cm⁻¹. α first reaches 10,000 cm⁻¹ at 4.05 eV and 100,000 cm⁻¹ at 4.70 eV.", "The cells' own indices are 2.245, 2.248, 2.256, 2.246, and those cells' mean density is 7.431 g/cm³."]}, "run_times": ["melt and quench on the learned potential PET-MAD-S 1.6 (with VASP's single points, to correct its pressure), 6 runs (95 to 101 atoms): 4,795 to 7,628 s each on 4 vCPUs (AMD EPYC).", "r²SCAN+rVV10 relaxation in VASP, 6 runs (95 to 101 atoms): 378 to 895 s each on 16 vCPUs (AMD EPYC).", "r²SCAN response to a field in VASP, 4 runs (98 to 101 atoms): 1,254 to 1,779 s each on 16 vCPUs (AMD EPYC, Intel Xeon).", "r²SCAN+rVV10 force constants in VASP, 4 runs (98 to 101 atoms): 670 to 908 s each on 16 vCPUs (AMD EPYC).", "r²SCAN+rVV10 elastic constants in VASP, 6 runs (95 to 101 atoms): 739 to 1,843 s each on 16 vCPUs (AMD EPYC, Intel Xeon).", "HSE06 levels in VASP, 4 runs (98 to 101 atoms): 223 to 368 s each on 16 vCPUs (AMD EPYC, Intel Xeon).", "r²SCAN optical spectrum in VASP, 4 runs (98 to 101 atoms): 653 to 1,394 s each on 16 vCPUs (AMD EPYC)."]}